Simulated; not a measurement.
{"formula": "Hf3AuN", "space_group": "Cmcm", "property": "Bader charges", "method": {"name": "r²SCAN, with Bader's analysis of the density", "program": "our DFT code", "known_error": "In our tests on over 100 crystals, our DFT code's and VASP's mean charges of an element differed by 0.01 e in the median, and by about 0.3 e at most, in perchlorates, where our DFT code's match a calculation with all the electrons."}, "notes": ["Sites are numbered by element in the order of the structure's list, and are given only where an element's atoms differ by 0.05 e or more.", "A Bader charge is not an oxidation state: in a salt it's usually smaller, and in an alloy it also counts how the atoms share the space.", "Our own script averages the atoms' charges, and gives any maximum of the density on a bond between two like atoms of a non-metal or metalloid to those atoms.", "Electrons between the atoms, as in an electride, count as an atom's unless the density has a maximum there.", "The values leave out spin–orbit coupling."], "structure": {"cell": {"a": 3.327, "b": 11.367, "c": 8.905}, "sites": [["Hf", "4c", 0, 0.0455, 0.25], ["Hf", "8f", 0, 0.3728, 0.0471], ["Au", "4c", 0, 0.7504, 0.25], ["N", "4a", 0, 0, 0]], "relaxed_in": "r²SCAN", "starting_structure": "a calculated one from the Alexandria database"}, "values": {"mean_charges_e": {"Hf": 1.45, "Au": -2.31, "N": -2.04}, "charges_of_unlike_sites_e": {"Hf1": 1.28, "Hf2": 1.53}, "mean_basin_volumes_Å3": {"Hf": 14.9, "Au": 27.4, "N": 12.2}}, "ground_state": {"method": "r²SCAN", "program": "our DFT code", "energy_above_hull_meV_per_atom": 0, "magnetic_order": "none"}, "run_times": {"this_property": ["Our DFT code, r²SCAN single point with Bader charges (10 atoms, 576 k-points): 49 s on 4 vCPUs (AMD EPYC)."]}}